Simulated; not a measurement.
{"formula": "Ni6GeSb", "space_group": "Pmm2", "property": "electric field gradients and quadrupole couplings", "method": {"name": "r²SCAN", "program": "our DFT code", "known_error": "In our tests on 74 crystals, 83 quadrupole couplings of various elements lay typically 10% from the measured ones, and within 25% four times in five, though small ones can be far off."}, "notes": ["The gradients are for atoms at rest. Vzz is the tensor's principal value of largest size. A coupling is the size of eQVzz/h, for the isotope's tabulated quadrupole moment Q (Stone, IAEA, INDC(NDS)-0833, 2021). A site's number counts its element's sites in the structure's order.", "Spin–orbit coupling is left out, which can move the gradients at and beside Sb. In our tests it moved some heavy elements' by next to nothing, and Bi's in Bi₂Se₃ by over half.", "The gradient at Ni1, Ni2, Ni3 and Ni4 is less sure than the known error says. In our repeats of gradients over 0.3 × 10²¹ V/m² that passed our other checks, our DFT code's and VASP's sizes differed by over a quarter at 17 of 48 sites of Ni and 12 of 44 of Ir, against 4% of all others."], "caution": "Some of these results are doubtful; see the notes after them.", "structure": {"cell": {"a": 4.151, "b": 5.188, "c": 4.381}, "sites": [["Ni", "1a", 0, 0, 0], ["Ni", "1d", 0.5, 0.5, 0.3651], ["Ni", "2g", 0, 0.2597, 0.5149], ["Ni", "2h", 0.5, 0.2587, 0.867], ["Ge", "1b", 0, 0.5, 0.0067], ["Sb", "1c", 0.5, 0, 0.3715]], "relaxed_in": "r²SCAN", "starting_structure": "a calculated one, made by putting other elements into a structure from the Materials Project or the Crystallography Open Database and relaxing it with the learned potential PET-OMat"}, "values": {"sites": {"Ni1": {"Vzz_1e21_V_per_m2": -1.38, "asymmetry": 0.32, "isotope": "61Ni", "quadrupole_coupling_size_MHz": 5.4, "highest_NQR_line_MHz": 2.75}, "Ni2": {"Vzz_1e21_V_per_m2": -2.21, "asymmetry": 0.69, "isotope": "61Ni", "quadrupole_coupling_size_MHz": 8.65, "highest_NQR_line_MHz": 4.65}, "Ni3": {"Vzz_1e21_V_per_m2": 0.29, "asymmetry": 0.51, "isotope": "61Ni", "quadrupole_coupling_size_MHz": 1.12, "highest_NQR_line_MHz": 0.583}, "Ni4": {"Vzz_1e21_V_per_m2": 1.28, "asymmetry": 0.16, "isotope": "61Ni", "quadrupole_coupling_size_MHz": 5.01, "highest_NQR_line_MHz": 2.52}, "Ge": {"Vzz_1e21_V_per_m2": 1.29, "asymmetry": 0.54, "isotope": "73Ge", "quadrupole_coupling_size_MHz": 6.11, "highest_NQR_line_MHz": 0.995}, "Sb": {"Vzz_1e21_V_per_m2": 1.18, "asymmetry": 0.65, "Vzz_axis": "along b (towards a neighbouring Ni)", "isotope": "121Sb", "quadrupole_coupling_size_MHz": 15.5, "highest_NQR_line_MHz": 4.35}}}, "ground_state": {"method": "r²SCAN", "program": "our DFT code", "energy_above_hull_meV_per_atom": 48, "magnetic_order": "none"}, "notes_on_the_results": {"notes": ["By Löwdin's projections, Sb's p orbital along the axis of Vzz holds 1.20 electrons, and the two across it 1.24 each on average. These counts move charge from anions to cations, so they compare only between sites with like neighbours, and to about 0.03 electron. In our tests an imbalance of under 0.2 electron followed the gradient poorly.", "At Ni1, Ni2, Ni3, Ni4 and Ge, a coarser mesh of k-points may change the gradient by up to a quarter, or by 0.04 × 10²¹ V/m² where it is small.", "The remaining notes are on the crystal's structure and ground state.", "Another structure of this formula, one from Alexandria in space group P4/mmm, lies 24 meV per atom below the crystal."]}, "run_times": {"this_property": ["Our DFT code, r²SCAN single point with electric field gradients, 2 runs (8 atoms): 21 s (1,980 k-points) and 61 s (4,004 k-points) on 16 vCPUs (AMD EPYC).", "Our DFT code, r²SCAN single point (8 atoms, 896 k-points): 1.9 min on 4 vCPUs (Intel Xeon).", "Together these used 29 vCPU-minutes."]}}